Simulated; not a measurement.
{"formula": "Sr2Ca6Mg", "space_group": "P-6m2", "property": "electric field gradients and quadrupole couplings", "method": {"name": "r²SCAN", "program": "dft", "known_error": "In our tests on 74 crystals, none a known magnet or with a U, 83 quadrupole couplings lay typically 10% from the measured ones, but small ones can be far off, and in four salts with nearly degenerate d orbitals Fe's Mössbauer splittings were mostly 1.6 to 3 times too large."}, "notes": ["The gradients are for atoms at rest. Vzz is the tensor's principal value of largest size. A coupling is the size of eQVzz/h, for the isotope's tabulated quadrupole moment Q (Stone, IAEA, INDC(NDS)-0833, 2021). A site's number counts its element's sites in the structure's order.", "The gradients are those of the magnetic state, whose order, uneven filling of the orbitals or slight distortion can give a site a gradient or an asymmetry that the structure's symmetry forbids. Where it makes a site's atoms differ, the largest is given. An NQR line leaves out the hyperfine field of that order, which would split it."], "caution": "Some of these results are doubtful; see the notes after them.", "structure": {"cell": {"a": 3.985, "c": 28.894}, "sites": [["Sr", "2g", 0, 0, 0.3203], ["Ca", "2g", 0, 0, 0.0914], ["Ca", "2h", "1/3", "2/3", 0.2023], ["Ca", "2h", "1/3", "2/3", 0.4359], ["Mg", "1c", "1/3", "2/3", 0]], "relaxed_in": "r²SCAN", "starting_structure": "a calculated one from the Alexandria database"}, "values": {"sites": {"Sr": {"Vzz_1e21_V_per_m2": null}, "Ca1": {"Vzz_1e21_V_per_m2": null}, "Ca2": {"Vzz_1e21_V_per_m2": 0.23, "asymmetry": 0.0, "isotope": "43Ca", "quadrupole_coupling_size_MHz": 0.231, "highest_NQR_line_MHz": 0.049}, "Ca3": {"Vzz_1e21_V_per_m2": 0.55, "asymmetry": 0.0, "isotope": "43Ca", "quadrupole_coupling_size_MHz": 0.54, "highest_NQR_line_MHz": 0.116}, "Mg": {"Vzz_1e21_V_per_m2": -0.73, "asymmetry": 0.0, "Vzz_axis": "along c", "isotope": "25Mg", "quadrupole_coupling_size_MHz": 3.5, "highest_NQR_line_MHz": 1.05}}}, "ground_state": {"method": "r²SCAN", "program": "dft", "energy_above_hull_meV_per_atom": 89, "magnetic_order": "ferrimagnetic", "kind_of_order_is_decided_in_this_method": false}, "notes_on_the_results": {"notes": ["In 10²¹ V/m², Vzz comes out as −1.17 (asymmetry 0.00) at Sr and +0.3 (asymmetry 0.00) at Ca1. That isn't given as a value, since it changes much with the k-points.", "At Mg, a coarser mesh of k-points changes the gradient by 6%.", "At Ca2 and Ca3, a coarser mesh of k-points may change the gradient by up to a quarter, or by 0.04 × 10²¹ V/m² where it is small.", "The remaining notes are on the crystal's structure and ground state.", "The magnetic order is undecided, since a rougher run with opposed spins, which are slight within the atomic spheres, ended near or below parallel spins and wasn't followed up. DFT often gives a metal weak moments that the real one lacks, so this one's may not be real."]}, "run_times": {"this_property": ["r²SCAN single point with electric field gradients, 2 runs (9 atoms, spin-polarised): 16 min (768 k-points) and 24 min (1,323 k-points) on 16 vCPUs (Intel Xeon)."]}}